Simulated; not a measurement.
{"formula": "MgRhPuO6", "space_group": "P-31c", "property": "electric field gradients and quadrupole couplings", "method": {"name": "r²SCAN+U (U = 1 eV on Pu)", "program": "dft", "known_error": "In our tests on 74 crystals, none a known magnet or with a U, 83 quadrupole couplings lay typically 10% from the measured ones, but small ones can be far off, and in four salts with nearly degenerate d orbitals Fe's Mössbauer splittings were mostly 1.6 to 3 times too large."}, "notes": ["The gradients are for atoms at rest. Vzz is the tensor's principal value of largest size. A coupling is the size of eQVzz/h, for the isotope's tabulated quadrupole moment Q (Stone, IAEA, INDC(NDS)-0833, 2021).", "Spin–orbit coupling is left out, which can move the gradients at and beside Pu. In our tests it moved some heavy elements' by next to nothing, and Bi's in Bi₂Se₃ by over half.", "The gradients are those of the magnetic state, whose order, uneven filling of the orbitals or slight distortion can give a site a gradient or an asymmetry that the structure's symmetry forbids. Where it makes a site's atoms differ, the largest is given. An NQR line leaves out the hyperfine field of that order, which would split it.", "The remaining notes are on the crystal's structure and ground state.", "r²SCAN+U can choose the wrong magnetic order, or give one to a crystal that really has none."], "caution": "The crystal's structure or ground state is in some doubt; see the notes after the results.", "values": {"sites": {"Mg": {"Vzz_1e21_V_per_m2": -0.128, "asymmetry": 0.0, "Vzz_axis": "along c", "isotope": "25Mg", "quadrupole_coupling_size_MHz": 0.616, "highest_NQR_line_MHz": 0.185}, "Rh": {"Vzz_1e21_V_per_m2": -3.92, "asymmetry": 0.0}, "Pu": {"Vzz_1e21_V_per_m2": null}, "O": {"Vzz_1e21_V_per_m2": -7.49, "asymmetry": 0.78, "isotope": "17O", "quadrupole_coupling_size_MHz": 4.63, "highest_NQR_line_MHz": 1.27}}}, "structure": {"cell": {"a": 5.102, "c": 9.277}, "sites": [["Mg", "2b", 0, 0, 0], ["Rh", "2c", "1/3", "2/3", 0.25], ["Pu", "2d", "2/3", "1/3", 0.25], ["O", "12i", 0.0038, 0.3403, 0.1303]], "relaxed_in": "r²SCAN+U (U = 1 eV on Pu)", "starting_structure": "a calculated one from the Alexandria database"}, "ground_state": {"method": "r²SCAN+U", "program": "dft", "energy_above_hull_meV_per_atom": 137, "magnetic_order": "antiferromagnetic", "kind_of_order_is_decided_in_this_method": false}, "notes_on_the_results": {"notes": ["In 10²¹ V/m², Vzz comes out as +15.9 (asymmetry 0.00) at Pu. That isn't given as a value, since the f shell may be partly filled, and this calculation can't be relied on for which of its orbitals are filled.", "The remaining notes are on the crystal's structure and ground state.", "The ground state's moments on plutonium are the spins alone, without the orbital moments that spin–orbit coupling brings. The real moments on plutonium, and their order, may be quite different, or they may vanish.", "The magnetic order is undecided, since the lowest states are too close to rank with confidence.", "The electrons with a U may settle in several states, and this is the lowest that a search found in this cell."]}, "run_times": {"this_property": ["r²SCAN+U single point with electric field gradients (18 atoms, 256 k-points, spin-polarised): 18 s on 16 vCPUs (AMD EPYC)."]}}